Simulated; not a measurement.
{"series": "Wurtzites with 4 La on cation sites, in a cell of 48 formula units, as a film at 0% strain", "what_changes": "the host", "about": "These values are gathered from the members' own records, and the series may have further members that aren't given here. A pair of members is compared in the methods that have both. The methods disagree on it if two put it in opposite orders, each by more than any stated margin, and it's otherwise too close to tell if one is within that margin. Signs are counted likewise. A percentage is null where the mean size is within the margin. Agreement between methods doesn't show that they're right.", "quantities": [{"quantity": "the wurtzite phase's gap, in eV", "methods_and_checks": ["DFT, from structures that the learned potential PET-MAD proposed. Each semilocal functional has its own relaxations, and any other method is a single point on those of r²SCAN+rVV10. A film is a bulk cell, strained from its own composition's stress-free wurtzite phase. The gap counts a defect's level. The nearest checks against measurements follow. The HSE06 gap, against AlScN, AlBN, AlYN and ZnMgO films: 12% off on 13 values (mark 10%); the changes are 39% off; 7 of 8 go the right way. This missed our marks."], "members": [{"member": "AlN", "r²SCAN+rVV10": 3.4, "r²SCAN": 3.42, "PBEsol": 2.77, "LDA": 2.91, "HSE06": 4.23}, {"member": "GaN", "r²SCAN+rVV10": 1.88, "r²SCAN": 1.88, "PBEsol": 1.43, "LDA": 1.61, "HSE06": 2.8}, {"member": "Al0.75Sc0.25N", "r²SCAN+rVV10": 2.94, "r²SCAN": 2.97, "PBEsol": 2.55, "LDA": 2.49, "HSE06": 3.77}, {"member": "Al0.67Sc0.33N", "r²SCAN+rVV10": 2.98, "r²SCAN": 3.0, "PBEsol": 2.53, "LDA": 2.55, "HSE06": 3.81}], "agreement": {"margin": 0.03, "all methods": {"on_each_member's_sign": {"agree": 4, "disagree": 0}, "on_each_pair's_order": {"agree": 5, "disagree": 0, "too_close_to_tell": 1}}, "r²SCAN against r²SCAN+rVV10": {"on_each_member's_sign": {"agree": 4, "disagree": 0}, "on_each_pair's_order": {"agree": 5, "disagree": 0, "too_close_to_tell": 1}, "mean_difference": 0.0175, "mean_absolute_difference_as_percent_of_the_mean_size": 0.6, "mean_absolute_difference_in_changes_between_members_as_percent_of_their_mean_size": 2.0}, "PBEsol against r²SCAN+rVV10": {"on_each_member's_sign": {"agree": 4, "disagree": 0}, "on_each_pair's_order": {"agree": 5, "disagree": 0, "too_close_to_tell": 1}, "mean_difference": -0.48, "mean_absolute_difference_as_percent_of_the_mean_size": 17.1, "mean_absolute_difference_in_changes_between_members_as_percent_of_their_mean_size": 15.7}, "LDA against r²SCAN+rVV10": {"on_each_member's_sign": {"agree": 4, "disagree": 0}, "on_each_pair's_order": {"agree": 6, "disagree": 0}, "mean_difference": -0.41, "mean_absolute_difference_as_percent_of_the_mean_size": 14.6, "mean_absolute_difference_in_changes_between_members_as_percent_of_their_mean_size": 14.8}, "HSE06 against r²SCAN+rVV10": {"on_each_member's_sign": {"agree": 4, "disagree": 0}, "on_each_pair's_order": {"agree": 6, "disagree": 0}, "mean_difference": 0.853, "mean_absolute_difference_as_percent_of_the_mean_size": 30.4, "mean_absolute_difference_in_changes_between_members_as_percent_of_their_mean_size": 5.9}}}, {"quantity": "the barrier to uniform reversal by the layered hexagonal structure, in meV per formula unit", "methods_and_checks": ["DFT, from structures that the learned potential PET-MAD proposed. Each semilocal functional has its own relaxations, and any other method is a single point on those of r²SCAN+rVV10. A film is a bulk cell, strained from its own composition's stress-free wurtzite phase. A barrier is its top over the starting state, so it leaves out the larger climb from any lower structure on the way. Barriers have no measured values. The nearest checks against measurements follow, for r²SCAN+rVV10. The steepest slope of a uniform reversal's energy against its polarisation, in stress-free cells, against alloy films' coercive fields: 4.0 times as large on 9 values (mark 50%). This missed our marks. In clamped AlScN it's 6 times. Films switch by nuclei and moving walls. That slope's relative changes, against those of coercive fields: the changes are 39% off; 12 of 14 go the right way. This met our marks."], "members": [{"member": "AlN", "r²SCAN+rVV10": 446.0, "r²SCAN": 444.3, "PBEsol": 408.5, "LDA": 421.3, "HSE06": 439.7}, {"member": "GaN", "r²SCAN+rVV10": 507.8, "r²SCAN": 492.7, "PBEsol": 480.2, "LDA": 506.9, "HSE06": 501.0}, {"member": "Al0.75Sc0.25N", "r²SCAN+rVV10": 343.7, "r²SCAN": 347.3, "PBEsol": 296.5, "LDA": 302.4, "HSE06": 338.0}, {"member": "Al0.67Sc0.33N", "r²SCAN+rVV10": 307.3, "r²SCAN": 312.2, "PBEsol": 263.5, "LDA": 267.4, "HSE06": 303.0}], "agreement": {"margin": 2.0, "all methods": {"on_each_member's_sign": {"agree": 4, "disagree": 0}, "on_each_pair's_order": {"agree": 6, "disagree": 0}}, "r²SCAN against r²SCAN+rVV10": {"on_each_member's_sign": {"agree": 4, "disagree": 0}, "on_each_pair's_order": {"agree": 6, "disagree": 0}, "mean_difference": -2.08, "mean_absolute_difference_as_percent_of_the_mean_size": 1.6, "mean_absolute_difference_in_changes_between_members_as_percent_of_their_mean_size": 9.3}, "PBEsol against r²SCAN+rVV10": {"on_each_member's_sign": {"agree": 4, "disagree": 0}, "on_each_pair's_order": {"agree": 6, "disagree": 0}, "mean_difference": -39.0, "mean_absolute_difference_as_percent_of_the_mean_size": 9.7, "mean_absolute_difference_in_changes_between_members_as_percent_of_their_mean_size": 9.2}, "LDA against r²SCAN+rVV10": {"on_each_member's_sign": {"agree": 4, "disagree": 0}, "on_each_pair's_order": {"agree": 6, "disagree": 0}, "mean_difference": -26.7, "mean_absolute_difference_as_percent_of_the_mean_size": 6.7, "mean_absolute_difference_in_changes_between_members_as_percent_of_their_mean_size": 19.4}, "HSE06 against r²SCAN+rVV10": {"on_each_member's_sign": {"agree": 4, "disagree": 0}, "on_each_pair's_order": {"agree": 6, "disagree": 0}, "mean_difference": -5.78, "mean_absolute_difference_as_percent_of_the_mean_size": 1.4, "mean_absolute_difference_in_changes_between_members_as_percent_of_their_mean_size": 1.2}}}, {"quantity": "the barrier on the lowest free path found, in meV per formula unit", "methods_and_checks": ["DFT, from structures that the learned potential PET-MAD proposed. Each semilocal functional has its own relaxations, and any other method is a single point on those of r²SCAN+rVV10. A film is a bulk cell, strained from its own composition's stress-free wurtzite phase. A barrier is its top over the starting state, so it leaves out the larger climb from any lower structure on the way. On a free path the rows of atoms needn't reverse in step, so its barrier depends on the cell's size. The main method is r²SCAN+rVV10. The other methods have only the saddle that is highest in the main one. Barriers have no measured values. The nearest checks against measurements follow, for r²SCAN+rVV10. The steepest slope of a uniform reversal's energy against its polarisation, in stress-free cells, against alloy films' coercive fields: 4.0 times as large on 9 values (mark 50%). This missed our marks. In clamped AlScN it's 6 times. Films switch by nuclei and moving walls. That slope's relative changes, against those of coercive fields: the changes are 39% off; 12 of 14 go the right way. This met our marks."], "members": [{"member": "AlN", "r²SCAN+rVV10": 58.6, "r²SCAN": 53.1, "PBEsol": 60.0, "LDA": 62.9, "HSE06": 53.8}, {"member": "GaN", "r²SCAN+rVV10": 88.3, "r²SCAN": 82.0, "PBEsol": 82.8, "LDA": 89.0, "HSE06": 79.6}, {"member": "Al0.75Sc0.25N", "r²SCAN+rVV10": 62.7, "r²SCAN": 58.8, "PBEsol": 61.7, "LDA": 65.3, "HSE06": 58.4}, {"member": "Al0.67Sc0.33N", "r²SCAN+rVV10": 60.3, "r²SCAN": 57.0, "PBEsol": 58.2, "LDA": 61.0, "HSE06": 56.1}], "agreement": {"margin": 2.0, "all methods": {"on_each_member's_sign": {"agree": 4, "disagree": 0}, "on_each_pair's_order": {"agree": 3, "disagree": 0, "too_close_to_tell": 3}}, "r²SCAN against r²SCAN+rVV10": {"on_each_member's_sign": {"agree": 4, "disagree": 0}, "on_each_pair's_order": {"agree": 4, "disagree": 0, "too_close_to_tell": 2}, "mean_difference": -4.75, "mean_absolute_difference_as_percent_of_the_mean_size": 7.0, "mean_absolute_difference_in_changes_between_members_as_percent_of_their_mean_size": 11.6}, "PBEsol against r²SCAN+rVV10": {"on_each_member's_sign": {"agree": 4, "disagree": 0}, "on_each_pair's_order": {"agree": 4, "disagree": 0, "too_close_to_tell": 2}, "mean_difference": -1.8, "mean_absolute_difference_as_percent_of_the_mean_size": 3.7, "mean_absolute_difference_in_changes_between_members_as_percent_of_their_mean_size": 23.8}, "LDA against r²SCAN+rVV10": {"on_each_member's_sign": {"agree": 4, "disagree": 0}, "on_each_pair's_order": {"agree": 5, "disagree": 0, "too_close_to_tell": 1}, "mean_difference": 2.07, "mean_absolute_difference_as_percent_of_the_mean_size": 3.1, "mean_absolute_difference_in_changes_between_members_as_percent_of_their_mean_size": 13.9}, "HSE06 against r²SCAN+rVV10": {"on_each_member's_sign": {"agree": 4, "disagree": 0}, "on_each_pair's_order": {"agree": 5, "disagree": 0, "too_close_to_tell": 1}, "mean_difference": -5.5, "mean_absolute_difference_as_percent_of_the_mean_size": 8.2, "mean_absolute_difference_in_changes_between_members_as_percent_of_their_mean_size": 15.3}}}, {"quantity": "the polarisation that reverses by the layered hexagonal structure, in μC/cm²", "methods_and_checks": ["DFT, from structures that the learned potential PET-MAD proposed. Each semilocal functional has its own relaxations, and any other method is a single point on those of r²SCAN+rVV10. A film is a bulk cell, strained from its own composition's stress-free wurtzite phase. The nearest checks against measurements follow, for r²SCAN+rVV10. The polarisation, against the remanent one of AlScN, AlBN, AlYN, AlGdN, GaScN and ZnMgO films: 7% off on 15 values (mark 10%); the changes are 37% off; 6 of 6 go the right way. This met our marks."], "members": [{"member": "AlN", "r²SCAN+rVV10": 127.2, "r²SCAN": 127.0, "PBEsol": 126.1, "LDA": 128.2}, {"member": "GaN", "r²SCAN+rVV10": 126.5, "r²SCAN": 125.8, "PBEsol": 126.0, "LDA": 128.6}, {"member": "Al0.75Sc0.25N", "r²SCAN+rVV10": 110.6, "r²SCAN": 110.8, "PBEsol": 109.0, "LDA": 110.1}, {"member": "Al0.67Sc0.33N", "r²SCAN+rVV10": 104.4, "r²SCAN": 104.8, "PBEsol": 102.6, "LDA": 103.3}], "agreement": {"margin": 0.3, "all methods": {"on_each_member's_sign": {"agree": 4, "disagree": 0}, "on_each_pair's_order": {"agree": 5, "disagree": 1}}, "r²SCAN against r²SCAN+rVV10": {"on_each_member's_sign": {"agree": 4, "disagree": 0}, "on_each_pair's_order": {"agree": 6, "disagree": 0}, "mean_difference": -0.075, "mean_absolute_difference_as_percent_of_the_mean_size": 0.3, "mean_absolute_difference_in_changes_between_members_as_percent_of_their_mean_size": 4.4}, "PBEsol against r²SCAN+rVV10": {"on_each_member's_sign": {"agree": 4, "disagree": 0}, "on_each_pair's_order": {"agree": 5, "disagree": 0, "too_close_to_tell": 1}, "mean_difference": -1.25, "mean_absolute_difference_as_percent_of_the_mean_size": 1.1, "mean_absolute_difference_in_changes_between_members_as_percent_of_their_mean_size": 5.2}, "LDA against r²SCAN+rVV10": {"on_each_member's_sign": {"agree": 4, "disagree": 0}, "on_each_pair's_order": {"agree": 5, "disagree": 1}, "mean_difference": 0.375, "mean_absolute_difference_as_percent_of_the_mean_size": 1.0, "mean_absolute_difference_in_changes_between_members_as_percent_of_their_mean_size": 13.2}}}]}